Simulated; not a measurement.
{"title": "Selective deposition: the packing of a layer of SiMe₂(tBu)(NMe₂) [(tert-butyl)(dimethylamino)dimethylsilane] on amorphous SiO₂ with 4.1 OH per nm²", "series": [{"series": "Selective deposition: a layer of SiMe₂(tBu)(NMe₂) [(tert-butyl)(dimethylamino)dimethylsilane] on each surface", "what_changes": "the surface"}, {"series": "Selective deposition: a layer of each inhibitor on amorphous SiO₂ with 4.1 OH per nm²", "what_changes": "the inhibitor"}], "layer": "a layer of SiC₆H₁₅ from SiMe₂(tBu)(NMe₂), held by Si–O bonds, in place of some of the face's H", "equation": "SiMe₂(tBu)(NMe₂) + H* → SiC₆H₁₅* + C₂H₇N", "notation": "A star marks what is bound to the surface.", "method": {"slab": "The slab was cut from a glass that the learned potential PET-MAD-S 1.6 quenched from the melt, and that r²SCAN+rVV10 relaxed to zero stress. Its lower part is held, and the cut bonds there are capped with H or OH. That potential chose which silanols to condense, and annealed the top, and r²SCAN+rVV10 then chose among several forms. For this record DFT relaxed all but the 34 held atoms of the slab's 101 (Si₂₉H₁₂O₆₀), in a periodic cell of 12.05 by 12.04 Å at 91° (1.45 nm²) that is 27.5 Å high.", "dft": "Plane-wave PAW DFT, with a cutoff of 540 eV (around which the plane waves fade out), the Γ point alone, Gaussian smearing of 0.01 eV and a dipole correction. Each gas is one molecule in a box, at the same cutoff. Structures were converged on r²SCAN+rVV10's own forces, nearly always to 0.04 eV/Å, and to 0.1 unless a doubt says otherwise, by our optimiser, in which a learned potential only chooses the next point. Each energy is then a single point with a search for lower electronic states, magnetic ones included. The values in HSE06-D3(BJ), optB88-vdW, rev-vdW-DF2 and ωB97M-V are such single points on r²SCAN+rVV10's structures, and not those methods' own minima or saddles.", "form": "Its form is the product of a first reaction on the clean face: exchange of its NMe₂ with the face's O–H.", "search": "Molecules were added one at a time, from 333 starts in all, which the potential PET-MAD (PET-MAD-S 1.6, learned from r²SCAN without spin), with D3(BJ) added, relaxed and ranked. In that search each took the lowest site that was left, and the earlier ones kept theirs, though DFT may have preferred other sites at each coverage. The best were also annealed from 450 K with a second learned potential. At each listed coverage DFT took a few steps from the best few of each search, and relaxed the lowest. A lower packing may exist.", "warnings": "The optimiser's points go through the program's interface for dynamics, which can warn of a trajectory's energy whenever the search jumps to an unrelated structure. A real change of electronic state at a given structure shows against its single point, and is then listed as a doubt."}, "known_errors": ["This method's transition states missed our check against measurements: r²SCAN+rVV10 put 18 of 19, mostly of small molecules on silicon and metals, lower against the gas than experiments do, and was off by 0.38 eV on average (76% of their mean size, or 3.7 decades in a rate at 250 °C), and rev-vdW-DF2 by 0.30 eV (59%). A second check judged r²SCAN+rVV10's mean errors by pass marks that we fixed beforehand. Its measurements are mostly of small molecules, and its desorptions mostly of weakly bound ones, near 200 K. The 55 free-energy barriers to desorption from metals were 22% off, mostly too high, which passes, but is no better than guessing one value for all (rev-vdW-DF2 was 30% off, mostly too low, and misses). Without Au and Ag r²SCAN+rVV10's error is 32%, which would miss. The 31 on bare oxides and graphite were 18% off, which passes (rev-vdW-DF2 was 29% off, and misses). The 20 prefactors of desorption were 1.5 decades off, mostly too high, which only just passes, but is no better than guessing one value for all. The 16 free-energy barriers to a first reaction on metals were 26% off, mostly too low, which misses (rev-vdW-DF2 was 26% off, mostly too low, and misses). The 14 free-energy barriers to a layer's decomposition on metals were 51% off, mostly too high, which misses, and is no better than guessing one value for all (rev-vdW-DF2 was 50% off, and misses). The worst was four times too high, in a perfect layer that left its fragments no free site, and 3 more layers gave no value. The 10 chances that a precursor reacts at a collision were 4.2 decades off, too high in 8, which misses, and is no better than guessing one value for all (rev-vdW-DF2 was 4.0 decades off, too high in 8, and misses). About half of those references are our estimates from the dose that saturates a face, whereas the calculation is for its best site. The 12 chances that H₂ or CH₄ reacts at a collision with a metal were 1.6 decades off, too high in 12, which passes (rev-vdW-DF2 was 1.0 decades off, too high in 10, and passes). The 43 full layers' densities were 27% off, which misses. On metals the outcome was right for 42 of 43 molecules that react on heating, and 18 of 27 that leave whole, which misses. Another 5 of its slowest cases hadn't ended. No rate was checked for a precursor of Mo, Ru or Hf, on a native oxide, or for any precursor on a layer.", "Of 30 random early layers that were searched again, twice as hard and from another seed, 28 (nine on conductors) were compared in r²SCAN+rVV10, as the other two had since been given another form. The full layer's count changed in 10 (36%), by one molecule in seven and by two in three, so its density is rough. At the same coverage the mean energy of adding moved by 0.05 eV on average (4% of its mean size), either way. The first molecule's moved by over 0.1 eV in five, and by 0.69 eV (32%) at most.", "This is one patch of 1.5 nm² of one glass, whose sites differ from each other and from other patches'. It has strained small rings, and hollows about 5 Å deep.", "Every molecule takes one form, that of the first on the clean face, and counts only if it lies about as close to the face as that. Later reactions, such as further bonds to the face or cross-links, are left out, as are the barriers to adding each molecule. The cell holds a whole number of molecules, so the density comes in steps of 0.69 per nm². A real layer has disorder and gaps that so small a cell can't show.", "Energies are electronic ones, extrapolated to no smearing, with no zero-point, thermal or entropy terms and no spin–orbit coupling. They hold for this slab and coverage, and the slab's size wasn't varied for this case.", "These are calculated steps on ideal slabs, and no forecast of whether or where a film grows, even where the methods agree. A rule that we built on such steps called 22 of 50 published cases of selective deposition rightly (44%), where always saying “no selectivity” gets 25.", "The SiO₂ slab isn't in its lowest form. The values here count from the slab as it was prepared, unless they say otherwise."], "coverages": {"about": "An energy of adding is the equation's, for each molecule that was added since the row before, and is negative where that is favourable. Heights are those of each molecule's top atom above the clean face's four highest heavy atoms. The hidden share and the widest opening (a circle's diameter) are of the molecules' van der Waals spheres, seen from straight above. The spacing is the mean distance to the nearest molecule's foot. Charges are Bader's, for each molecule's largest fragment. All but the energies are r²SCAN+rVV10's.", "in_order": [{"molecules": 0, "per_nm2": 0.0, "protons_on_the_face": {"O–H": 6}, "dipole_e_Å": -0.49, "levels_from_the_vacuum_eV": {"highest_filled": -8.16, "lowest_empty": -1.93}}, {"molecules": 1, "per_nm2": 0.7, "energy_of_adding_eV": {"r²SCAN+rVV10": -1.19, "rev-vdW-DF2": -1.12, "optB88-vdW": -1.3, "HSE06-D3(BJ)": -1.28, "ωB97M-V": -1.2}, "bonds_to_the_face": {"Si–O": {"for_each_molecule": 1.0, "mean_Å": 1.65}}, "heights_Å": [3.6], "spacing_Å": 12.0, "hidden_share": 0.31, "widest_opening_Å": 8.5, "charge_e": 0.9, "protons_on_the_face": {"O–H": 5}, "dipole_e_Å": -0.31, "levels_from_the_vacuum_eV": {"highest_filled": -6.67, "lowest_empty": -1.7}}, {"molecules": 2, "per_nm2": 1.4, "bonds_to_the_face": {"Si–O": {"for_each_molecule": 1.0, "mean_Å": 1.68}}, "heights_Å": [4.6, 4.7], "spacing_Å": 5.7, "hidden_share": 0.51, "widest_opening_Å": 5.1, "charge_e": 0.88, "protons_on_the_face": {"O–H": 4}, "dipole_e_Å": -0.25, "levels_from_the_vacuum_eV": {"highest_filled": -6.42, "lowest_empty": -1.62}}, {"molecules": 3, "per_nm2": 2.1, "is": "the full layer", "bonds_to_the_face": {"Si–O": {"for_each_molecule": 1.0, "mean_Å": 1.68}}, "heights_Å": [4.0, 4.3, 4.6], "spacing_Å": 5.6, "hidden_share": 0.77, "widest_opening_Å": 5.0, "charge_e": 0.87, "protons_on_the_face": {"O–H": 3}, "dipole_e_Å": -0.16, "levels_from_the_vacuum_eV": {"highest_filled": -6.37, "lowest_empty": -1.49}}, {"molecules": 4, "per_nm2": 2.8, "is": "one more than the full layer", "bonds_to_the_face": {"Si–O": {"for_each_molecule": 1.0, "mean_Å": 1.68}}, "heights_Å": [4.1, 4.4, 4.7, 5.0], "spacing_Å": 5.4, "hidden_share": 0.98, "widest_opening_Å": 0.4, "charge_e": 0.86, "protons_on_the_face": {"O–H": 2}, "dipole_e_Å": 0.05, "levels_from_the_vacuum_eV": {"highest_filled": -6.2, "lowest_empty": -1.26}}]}, "full_layer": {"criterion": "By our own criterion the layer is full once further molecules would each gain over 0.6 eV less than the first, on average. That includes 0.1 eV, as its first molecule lies deeper than in the separate calculation on the clean face. The rest is the least limit that we use.", "molecules": 3, "per_nm2": 2.1, "count_by_each_method_among_the_listed_coverages": {"r²SCAN+rVV10": 3, "rev-vdW-DF2": 3, "optB88-vdW": 3, "HSE06-D3(BJ)": 3, "ωB97M-V": 3}}, "values": [{"quantity": "the energy of adding the first molecule", "eV": {"r²SCAN+rVV10": -1.19, "rev-vdW-DF2": -1.12, "optB88-vdW": -1.3, "HSE06-D3(BJ)": -1.28, "ωB97M-V": -1.2}, "agreement": "The slab's 5 methods with dispersion agree on the sign, and span 0.18 eV, or 15% of r²SCAN+rVV10's value."}, {"quantity": "the mean energy of adding a molecule, up to the full layer", "eV": {"r²SCAN+rVV10": -0.99, "rev-vdW-DF2": -0.89, "optB88-vdW": -1.14, "HSE06-D3(BJ)": -1.07, "ωB97M-V": -1.05}, "agreement": "The slab's 5 methods with dispersion agree on the sign, and span 0.25 eV, or 25% of r²SCAN+rVV10's value."}], "structure": {"about": "The full layer as r²SCAN+rVV10 relaxed it, in Å, without the hydrogens on carbon. The vacuum lies along +z.", "cell_in_the_plane": [[12.05, 0.0], [-0.18, 12.04]], "molecules": ["Si 12.42 1.32 16.74; C 13.30 2.63 15.75; C 13.52 -0.16 16.99; C 10.61 2.89 18.23; C 11.79 1.93 18.41; C 12.92 2.65 19.16; C 11.33 0.72 19.24", "Si 5.68 3.40 16.94; C 4.55 1.96 17.27; C 4.79 4.62 15.86; C 6.79 2.99 19.49; C 6.30 4.12 18.57; C 5.14 4.86 19.25; C 7.46 5.10 18.36", "Si 7.37 10.20 16.90; C 7.75 11.87 17.64; C 8.92 9.18 17.01; C 4.92 10.55 18.30; C 5.92 9.46 17.91; C 6.54 8.89 19.20; C 5.15 8.34 17.21"], "atoms_of_the_face_that_they_are_bonded_to": "O 7.01 10.39 15.27; O 11.09 0.83 15.86; O 7.06 2.89 16.10"}, "run_times": ["search for a layer's packing with the learned potential PET-MAD and D3(BJ), 5 runs (123 to 211 atoms): 461 to 944 s each on 32 vCPUs (AMD EPYC, Intel Xeon).", "r²SCAN+rVV10 relaxation, with the learned potential PET-MAD choosing the steps, 3 runs (101 to 143 atoms): 23 to 112 s each on 16 vCPUs (AMD EPYC).", "r²SCAN+rVV10 single point, with a search for lower electronic states, 7 runs (101 to 185 atoms): 45 to 146 s each on 16 vCPUs (AMD EPYC, Intel Xeon).", "anneals by molecular dynamics, and relaxations with a learned potential, and not DFT, 4 runs (122 to 185 atoms): 91 to 126 s each on one shared H100.", "r²SCAN+rVV10 start of a relaxation, with the learned potential PET-MAD choosing the steps, 20 runs (122 to 185 atoms): 23 to 225 s each on 16 vCPUs (AMD EPYC, Intel Xeon).", "r²SCAN+rVV10 relaxation of a molecule in the DFT code, with the learned potential PET-MAD choosing the steps, 2 runs (10 to 31 atoms): 69 to 142 s each on 8 vCPUs (Intel Xeon).", "r²SCAN+rVV10 single point of a molecule in the DFT code, with a search for lower electronic states, 2 runs (10 to 31 atoms): 68 to 80 s each on 8 vCPUs (Intel Xeon).", "search for a layer's weakest molecule with the learned potential PET-MAD and D3(BJ) (167 atoms): 116 s on 16 vCPUs (Intel Xeon).", "rev-vdW-DF2 single point, with a search for lower electronic states, 5 runs (101 to 185 atoms): 35 to 169 s each on 16 vCPUs (AMD EPYC, Intel Xeon).", "optB88-vdW single point, with a search for lower electronic states, 5 runs (101 to 185 atoms): 28 to 110 s each on 16 vCPUs (AMD EPYC, Intel Xeon).", "HSE06-D3(BJ) single point, with a search for lower electronic states (101 atoms): 16 s on one H200.", "ωB97M-V single point, with a search for lower electronic states (101 atoms): 29 s on one H200.", "HSE06-D3(BJ) single point, with a search for lower electronic states, 4 runs (122 to 185 atoms): 284 to 438 s each on 16 vCPUs (AMD EPYC, Intel Xeon).", "ωB97M-V single point, with a search for lower electronic states, 4 runs (122 to 185 atoms): 515 to 1,393 s each on 16 vCPUs (AMD EPYC, Intel Xeon).", "rev-vdW-DF2 single point of a molecule in the DFT code, with a search for lower electronic states, 2 runs (10 to 31 atoms): 46 to 48 s each on 8 vCPUs (AMD EPYC, Intel Xeon).", "optB88-vdW single point of a molecule in the DFT code, with a search for lower electronic states, 2 runs (10 to 31 atoms): 49 to 51 s each on 8 vCPUs (AMD EPYC, Intel Xeon).", "HSE06-D3(BJ) single point of a molecule in the DFT code, with a search for lower electronic states (31 atoms): 68 s on 16 vCPUs (Intel Xeon).", "ωB97M-V single point of a molecule in the DFT code, with a search for lower electronic states (31 atoms): 66 s on 16 vCPUs (AMD EPYC).", "HSE06-D3(BJ) single point of a molecule in the DFT code, with a search for lower electronic states (10 atoms): 34 s on 8 vCPUs (AMD EPYC).", "ωB97M-V single point of a molecule in the DFT code, with a search for lower electronic states (10 atoms): 124 s on 8 vCPUs (Intel Xeon)."]}